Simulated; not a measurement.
{"formula": "PtSe2", "space_group": "P-3m1", "property": "a first look at the phonon spectrum and its stability", "method": {"name": "harmonic phonons in a learned potential, starting from the crystal as relaxed in r²SCAN+rVV10", "program": "the learned potential PET-OMAD", "settings": {"potential": "PET-OMAD"}, "run_in": "PET-OMAD", "by_quantity": ["highest phonon at Γ without LO–TO splitting: PET-OMAD, harmonic, on a structure that the potential relaxed and DFT didn't"], "in_general": "The potential, and not DFT, relaxes the crystal. Force constants come from moving each atom in a supercell. A potential has no electric fields or spins, so the LO–TO splitting is missing. In PET-MAD, 14 of 217 non-magnetic crystals known at room temperature have imaginary modes, and nine in ten of the stable ones' entropies lie within 8% of measured ones (CRC Handbook; Robie and Hemingway, 1995). The potential gives the forces, and no DFT is run. Our own scripts relax the crystal, and find the force constants and frequencies at the calculated wavevectors. phonopy interpolates, and the scripts sum over its modes.", "caveats": ["PET-OMAD learned no dispersion forces, so the low modes that move whole layers, chains or molecules are unsure."]}, "notes": ["Dispersion: every mode's frequency in cm⁻¹ along three lines from Γ, in the reciprocal axes of the conventional cell, up to the wave that doubles the primitive cell. A point with * is interpolated."], "caution": "Some of these results are doubtful; see the notes after them.", "values": {"has_no_imaginary_phonon_by_a_learned_potential": false, "lowest_optical_phonon_at_Γ_(negative_if_imaginary)_by_a_learned_potential_in_cm⁻¹": 160, "highest_phonon_at_Γ_without_the_LO_shift_by_a_learned_potential_in_cm⁻¹": 215, "lowest_phonon_among_the_waves_that_double_the_cell_(negative_if_imaginary)_by_a_learned_potential_in_cm⁻¹": -29, "most_imaginary_phonon_(negative_or_0_if_there_is_none)_by_a_learned_potential_in_cm⁻¹": -29, "top_of_the_phonon_spectrum_by_a_learned_potential_in_cm⁻¹": 225, "mean_phonon_frequency_by_a_learned_potential_in_cm⁻¹": null, "ratio_of_the_lowest_phonon_gap's_upper_edge_to_its_lower_(1_if_there_is_no_gap)_by_a_learned_potential": null, "zero-point_energy_by_a_learned_potential_in_meV_per_atom": null, "vibrational_entropy_at_298_K_by_a_learned_potential_in_J/(K·mol_of_atoms)": null, "harmonic_heat_capacity_at_298_K_by_a_learned_potential_in_J/(K·mol_of_atoms)": null}, "structure": {"cell": {"a": 3.729, "c": 5.271}, "sites": [["Pt", "1a", 0, 0, 0], ["Se", "2d", "1/3", "2/3", 0.2464]], "relaxed_in": "r²SCAN+rVV10", "starting_structure": "a measured one from the Crystallography Open Database"}, "notes_on_the_results": {"notes": ["Harmonic phonons in the learned potential PET-OMAD, which learned PBEsol, from moving each atom in a supercell at least 16 Å across. The potential itself relaxed the crystal, to 19.96 Å³ per atom (with c 7% shorter than in r²SCAN+rVV10), and every value here is for that structure, which DFT didn't relax. PET-OMAD learned no dispersion forces, so the low modes that move whole layers, chains or molecules are unsure.", "Structure as PET-OMAD, and not DFT, relaxed it: {\"group\": \"P-3m1\", \"cell\": {\"a\": 3.749, \"c\": 4.919}, \"sites\": [[\"Pt\", \"1a\", 0, 0, 0], [\"Se\", \"2d\", \"1/3\", \"2/3\", 0.2589]]} Neighbours: Pt has 6 Se at 2.51 Å [PtSe₆ octahedron, angles 83 to 97°]. Se has 3 Pt at 2.51 Å. The shortest Pt–Pt distance is 3.75 Å.", "Stability: there are imaginary modes at 3 of the 14 wavevectors that were calculated. The lowest mode is 29i cm⁻¹ at A. It has 60% of its kinetic energy on Pt and 40% on Se, and moves the atoms mostly along c. Pt moves furthest. So in this potential the crystal would distort at 0 K. A potential can invent such a mode, and only DFT can settle it.", "At Γ the optical modes are at 160 (×2), 193, 210 and 215 (×2) cm⁻¹. The whole spectrum's top is 225 cm⁻¹.", "On the zone's boundary, where a wave doubles the cell, the lowest mode at each point is 29i cm⁻¹ at A, 71 cm⁻¹ at L and 73 cm⁻¹ at M.", "The following don't count as values, since they need every mode to be real. With every imaginary mode, which is 1.4% of all, taken as a real one of the same size, the sums over the zone give a mean frequency of 153 cm⁻¹, a zero-point energy of 28.4 meV per atom, and at 298 K an entropy of 36.6 and a heat capacity of 23.7 J/(K·mol of atoms). The lowest gap in the spectrum runs from 181 to 188 cm⁻¹.", "Along (ζ, 0, 0), ζ = 0: 0 (×3), 160 (×2), 193, 210, 215 (×2); ζ = 1/8*: 13, 29, 51, 165, 170, 194, 206, 214, 215; ζ = 1/4*: 34, 59, 95, 171, 179, 195, 199, 212, 212; ζ = 3/8*: 59, 85, 125, 161, 167, 192, 204, 207, 214; ζ = 1/2: 73, 97, 138, 143, 161, 195, 195, 210, 216.", "Along (ζ, ζ, 0), ζ = 0: as above; ζ = 1/6: 32, 74, 104, 174, 176, 194, 198, 210, 211; ζ = 1/4*: 53, 106, 126, 153, 170, 191, 199, 205, 208; ζ = 1/3: 57, 122 (×2), 155 (×2), 198 (×2), 200, 200; ζ = 1/2: 73, 97, 138, 143, 161, 195, 195, 210, 216.", "Along (0, 0, ζ), ζ = 0: as above; ζ = 1/8*: 6 (×2), 16, 161 (×2), 190, 213, 217 (×2); ζ = 1/4*: 9 (×2), 18, 164 (×2), 188, 218, 220 (×2); ζ = 3/8*: 19i, 8 (×2), 168 (×2), 190, 221, 223 (×2); ζ = 1/2: 29i, 7 (×2), 169 (×2), 192, 221, 225 (×2)."], "on_the_method": {"caveats": ["Stability: there are imaginary modes at 3 of the 14 wavevectors that were calculated.", "The following don't count as values, since they need every mode to be real. With every imaginary mode, which is 1.4% of all, taken as a real one of the same size, the sums over the zone give a mean frequency of 153 cm⁻¹, a zero-point energy of 28.4 meV per atom, and at 298 K an entropy of 36.6 and a heat capacity of 23.7 J/(K·mol of atoms)."]}}, "run_times": {"this_calculation": ["The learned potential PET-OMAD, relaxation, and finite-displacement phonons in a supercell (216 atoms, 18 displacements): 18 s on 4 vCPUs (AMD EPYC).", "phonopy, phonon spectrum and thermal properties from given force constants (3 atoms): 1 s on 4 vCPUs (AMD EPYC).", "phonopy, phonon dispersion from given force constants (3 atoms): 1 s on 4 vCPUs (AMD EPYC).", "Together these used 80 vCPU-seconds."]}}